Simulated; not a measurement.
{"formula": "KNa2Hg4", "space_group": "I4/mmm", "property": "relaxed structure and formation energy", "method": {"name": "r²SCAN", "program": "our DFT code", "known_error": "On alloys and other crystals with few anions or none in our tests, it missed measured formation enthalpies by 0.05 eV per atom and volumes by 1.5% on average. Its competing phases and elements may have used any of our builds. Put on one zero, their energies agreed within 0.13 meV per atom in nine of ten, but about one magnetic run in fifty ended in another state."}, "notes": ["A learned potential took the relaxation's first steps, and DFT finished it. No distortion of lower symmetry was looked for, except any that an order of spins or orbitals brings, so the crystal may be unstable against one.", "The values with spin–orbit coupling rest on a further run, with no atom moved. All the others leave it out. In our tests on six compounds, our DFT code and VASP differed by 0.01 eV per atom on average in the coupling's effect on the formation energy.", "The hull is built from a list of measured and predicted phases of these elements, in the same method. Most of those were relaxed by a learned potential and then loosely by DFT, which in a few left the potential's cell as it was.", "The states at the Fermi level are averaged over about 0.1 eV.", "The formation energy is relative to bcc K, bcc Na and solid Hg.", "Our list of phases has no other structure of this formula, so none was compared."], "structure": {"cell": {"a": 7.9, "c": 6.276}, "sites": [["K", "2a", 0, 0, 0], ["Na", "4d", 0, 0.5, 0.25], ["Hg", "8h", 0.3099, 0.3099, 0]], "relaxed_in": "r²SCAN", "before_relaxation": {"source": "a calculated one from the Alexandria database", "space_group": "I4/mmm", "cell": {"a": 8.041, "c": 6.314}, "sites": [["K", "2a", 0, 0, 0], ["Na", "4d", 0, 0.5, 0.25], ["Hg", "8h", 0.3085, 0.3085, 0]]}}, "values": {"formation_energy_eV_per_atom": -0.284, "energy_above_hull_meV_per_atom": 0, "cohesive_energy_eV_per_atom": 0.98, "band_gap_eV": 0.0, "states_at_fermi_level_per_eV_per_atom": 0.37, "unenhanced_sommerfeld_coefficient_mJ_per_K2_per_mol_of_atoms": 0.86, "density_g_per_cm3": 7.53, "volume_Å3_per_atom": 27.97, "magnetic_order": "none", "formation_energy_with_spin_orbit_eV_per_atom": -0.3, "band_gap_with_spin_orbit_eV": 0.0, "states_at_fermi_level_with_spin_orbit_per_eV_per_atom": 0.38, "dimensions_of_bonding": 3, "is_polar": false, "nearest_neighbours_Å": {"Hg–Hg": 3.0, "Na–Na": 3.14, "K–Hg": 3.46}, "neighbours": {"K": "12 Hg (4 at 3.46 and 8 at 3.79 Å)", "Na": "2 Na at 3.14 Å and 8 Hg at 3.27 Å", "Hg": "4 Hg (2 at 3.00 and 2 at 3.41 Å), 4 Na at 3.27 Å and 3 K (1 at 3.46 and 2 at 3.79 Å)"}, "lowest_mixture_of_other_formulas": [{"formula": "NaHg", "space_group": "Cmcm", "share_of_atoms": 0.571, "formation_energy_eV_per_atom": -0.266, "structure_is_from": "the Materials Project"}, {"formula": "KHg2", "space_group": "Imma", "share_of_atoms": 0.429, "formation_energy_eV_per_atom": -0.297, "structure_is_from": "the Materials Project"}], "energy_above_that_mixture_meV_per_atom": -5}, "notes_on_the_results": {"notes": ["The relaxed crystal is itself among the listed phases, one from Alexandria.", "No lower state came from starting with parallel spins."]}, "run_times": {"relaxation_and_ground_state": ["The learned potential PET-MAD, first guess at the structure, which DFT may not use (7 atoms): 16 s on 4 vCPUs (AMD EPYC).", "Our DFT code, r²SCAN single point, 5 runs (7 atoms): from 10 s (45 k-points, spin-polarised) to 14 s (8×8×8 k-mesh) on 4 vCPUs (Intel Xeon), summing to 57 s.", "Our DFT code, r²SCAN relaxation (7 atoms, 192 k-points, 6 steps): 20 s on 4 vCPUs (Intel Xeon).", "Our DFT code, r²SCAN single point with band energies (7 atoms, 256 k-points, bands at 146 k-points): 14 s on 16 vCPUs (Intel Xeon).", "Our DFT code, r²SCAN single point with density of states (7 atoms, 5×5×5 k-mesh, 10×10×10 k-mesh for the density of states): 13 s on 4 vCPUs (Intel Xeon).", "Our DFT code, r²SCAN+SOC single point with density of states (7 atoms, 5×5×5 k-mesh, 10×10×10 k-mesh for the density of states): 10 s on 16 vCPUs (AMD EPYC).", "Together these used 13 vCPU-minutes."]}}